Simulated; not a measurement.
{"formula": "Cd3Se2S", "space_group": "Cc", "property": "point defect", "of": {"defect": "N on Se's site", "site": ["Se", "4a", 0.3814, 0.2524, 0.6327]}, "method": {"name": "r²SCAN+rVV10 supercell at one k-point, searched from several starting structures in PBEsol, corrected for its size, and set against HSE06's band edges", "program": "VASP 6.6.1, with our DFT code for the band edges and the permittivity, and pydefect 0.10.1 for the correction", "known_error": "Twenty-four acceptors' levels were 0.26 eV from measured ones on average, and mostly too deep; formation energies were 0.5 eV off for Schottky and Frenkel pairs, nearly all in halides, and a like calculation of neutral oxygen vacancies was 0.8 eV off."}, "notes": ["Only the nearest neighbours are listed, so longer bonds may be left out.", "The remaining notes are on the crystal's structure and ground state.", "The gap in r²SCAN+rVV10 is typically 20 to 30% too narrow, by our tests."], "caution": "Some of these results are doubtful; see the notes after them.", "values": {"stable_charges": null, "transition_levels": null, "formation_energy_with_fermi_level_at_valence_band_top_eV": null, "formation_energy_with_fermi_level_in_mid_gap_eV": null}, "structure": {"cell": {"a": 7.366, "b": 12.766, "c": 7.362, "beta": 109.42}, "sites": [["Cd", "4a", 0, 0.0779, 0], ["Cd", "4a", 0.0025, 0.2439, 0.5121], ["Cd", "4a", 0.0154, 0.4163, 0.0131], ["Se", "4a", 0.3802, 0.084, 0.1332], ["Se", "4a", 0.3814, 0.2524, 0.6327], ["S", "4a", 0.3809, 0.4185, 0.1338]], "relaxed_in": "r²SCAN+rVV10", "starting_structure": "a calculated one from the Alexandria database"}, "ground_state": {"method": "r²SCAN+rVV10", "program": "our DFT code", "energy_above_hull_meV_per_atom": 3, "magnetic_order": "none"}, "notes_on_the_results": {"notes": ["Charges from +1 to −1 were calculated, in a supercell of 48 atoms whose images lie 11.2 Å apart. There, at one mean-value k-point, away from Γ, VASP relaxed seven defect structures with PBEsol, and then, with r²SCAN+rVV10, the best at each charge that the defect held. A relaxation stops, often at its first step in the second functional, once it is predicted to gain under 4 meV more in the first or 8 meV in the second, and that gain is counted. One that runs out of steps may have up to 50 meV left. The size correction (after Kumagai and Oba) uses a static permittivity of 9.6. Of two sites it is on the one that is lowest at a charge of −1, by 0.00 eV in PBEsol. Its other charges were started only there, and on another site its levels may differ.", "The band edges are HSE06's, by our DFT code, 1.7 eV apart. Aligned by the mean electrostatic potential, HSE06's valence-band top lies 0.29 eV below r²SCAN+rVV10's, and its conduction-band bottom 0.25 eV above r²SCAN+rVV10's, whose gap is 1.15 eV with the supercell's settings. Unless it is said below, a deep level stays put while those edges move, so its depth changes by that edge's shift.", "The defect's levels aren't settled, since at a charge of +1 the whole cell rearranged. Started from the same rearrangement, the perfect supercell gains nothing that matters in PBEsol, so the rearrangement is the defect's own, and reaches too far for this cell.", "The study goes on without counting those runs of the defect, so none of the numbers below is settled. That leaves no calculated state at a charge of +1, though one there may be stable. It may lie far lower, so any formation energy below may be far too high, and any charge beyond those that were calculated is a guess. As the Fermi level rises through the gap, the defect's charge goes from 0 to −1. (0/−1) is shallow: no deeper state of its hole was found, and a hydrogen-like model with a calculated band mass of 0.54 free-electron masses binds it by roughly 0.079 eV.", "At a charge of −1, it has 4 Cd at 2.18 Å, where Se had 4 Cd at 2.64 Å.", "Formation energy, not settled: 3.01 eV with the Fermi level in mid-gap (3.78 eV at the valence-band top and 2.17 eV at the conduction-band bottom), under the conditions of growth that favour the defect most, with chemical potentials, counted from the elements at 0 K, of −1.03 eV for N and −1.45 eV for Se, in equilibrium with elemental Cd, N₂ gas at 1000 K and 1 bar and solid CdS from the Materials Project. These energies put the crystal 3 meV per atom above its competing phases of other formulas, which is within the functional's error, so it is taken as level with them, which narrows the chemical potentials' range or fixes them.", "At a charge of +1 at least one starting structure didn't settle, or rearranged the whole cell, and is left out.", "These further numbers aren't settled. A state at a charge of +1 isn't counted, since the whole cell rearranged. If it is counted, then by r²SCAN+rVV10's own states, at +1 and −1, the uncounted state at a charge of +1 misses being stable by 0.41 eV."]}, "run_times": {"this_property": ["Our DFT code, r²SCAN single point, 2 runs (12 atoms): 14 s (3×3×3 k-mesh) and 37 s (5×5×5 k-mesh) on 4 vCPUs (AMD EPYC).", "Our DFT code, r²SCAN single point with band energies (12 atoms, 3×3×3 k-mesh, bands at 78 k-points): 16 s on 16 vCPUs (AMD EPYC).", "Our DFT code, r²SCAN single point with band energies, 2 runs (12 atoms): 17 s (4×4×4 k-mesh, bands at 4 k-points) and 18 s (3×3×3 k-mesh, bands at 11 k-points) on 4 vCPUs (AMD EPYC).", "Our DFT code, HSE06 single point with band energies (12 atoms, 60 k-points, bands at 1 k-point): 3.4 min on 16 vCPUs (AMD EPYC).", "Our DFT code, r²SCAN DFPT Γ-point phonons, permittivity and Born charges with their ground state (12 atoms, 80 k-points, 6×6×6 k-mesh for the density and further k-points of its own for the field's response): 5.8 min on 16 vCPUs (AMD EPYC).", "pydefect, finite-size charge corrections, 9 runs: 2 to 3 s each on 4 vCPUs (AMD EPYC), summing to 22 s.", "Its runs, timed or not, include those on the perfect crystal, and any on an element, but not those behind its hull of competing phases."]}}